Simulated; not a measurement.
{"formula": "MgMoB4", "space_group": "Immm", "property": "optical response and colour of a metal", "method": {"name": "r²SCAN", "program": "dft", "known_error": "In our tests on 21 metals, its reflectance near 633 nm missed the measured one by 4 percentage points in the median, but by 19 to 28 in copper, TiN and AuAl₂, and in an earlier test by 38 in VN."}, "notes": ["The spectrum is that of independent particles, without local fields or spin–orbit coupling. The free electrons' damping isn't calculated, but taken as 0.1 eV. The transitions between bands are smeared by 0.1 eV, and their lifetimes, which would smooth peaks and dips, are left out.", "A reflectance is a flat surface's at normal incidence, and the colour is that of its mirror reflection in daylight. They and ε are means over polarisations. The film is free-standing and has that mean ε, and the sunlight is AM1.5G. The sphere is far smaller than the wavelength, and a value for a range is a mean over photon energy. The dip is the lowest clear local minimum from 390 to 750 nm, and its place is only rough.", "The lowest plasmon is taken as the first energy at which ε₁ rises through zero with an ε₂ under 2, or under 5 if that zero is sharp."], "values": {"unscreened_plasma_energy_of_free_electrons_eV": 3.99, "least_unscreened_plasma_energy_over_polarisations_eV": 2.74, "polarisation_of_plasmon_and_onset": "along c", "lowest_plasmon_eV": null, "interband_onset_eV": null, "reflectance_percent": {"450 nm": 33, "550 nm": 44, "633 nm": 49, "650 nm": 50}, "permittivity_at_633_nm": {"ε1": -1.2, "ε2": 11}, "dip_in_reflectance": {"wavelength_nm": 440, "reflectance_percent": 32}, "interband_ε2": {"0.5 eV": 69, "0.75 eV": 47, "1 eV": 32, "1.25 eV": 24, "1.5 eV": 15, "2 eV": 11, "3 eV": 8.3, "5 eV": 11}, "plasmonic_quality_−ε1/ε2_at_633_nm": 0.11, "colour_CIELAB": {"L*": 72, "a*": 2, "b*": 12, "C*": 12}, "sunlight_absorbed_by_an_opaque_piece_percent": 46, "daylight_through_a_10_nm_film_percent": 42, "width_of_hyperbolic_range_eV": 0.0, "absorption_of_a_small_sphere_in_water_um2_per_um3": {"400 to 700 nm": 19, "700 to 1350 nm": 6.0}, "mean_interband_ε2_from_800_to_2500_nm": 35}, "structure": {"cell": {"a": 3.025, "b": 5.269, "c": 6.644}, "sites": [["Mg", "2a", 0, 0, 0], ["Mo", "2c", 0.5, 0.5, 0], ["B", "8l", 0, 0.3381, 0.2519]], "relaxed_in": "r²SCAN", "starting_structure": "a calculated one from the Open Quantum Materials Database"}, "ground_state": {"method": "r²SCAN", "program": "dft", "energy_above_hull_meV_per_atom": 0, "magnetic_order": "none"}, "notes_on_the_results": {"notes": ["The free electrons' plasma energy is 3.99 eV (2.7 along a, 4.5 along b and 4.5 along c). The plasmon is given for light polarised along c, where the crystal conducts best. That polarisation's ε₁ first rises through zero at 2.76 eV, but with an ε₂ of 6.6 that is too damped to count as a plasmon. That polarisation has no plasmon up to 22 eV.", "Up to 8 eV, the mean ε₂ of the transitions between bands has a local peak of 12 at 4.9 eV. For light polarised along c, the ε₂ of the transitions between bands is already over 1 at 0.3 eV, the lowest energy that is looked at, so no onset is given.", "At 633 nm, by axis, ε is 6.8 + 10i along a, −3.7 + 9.8i along b and −6.8 + 14i along c. Depending on the polarisation, it reflects 36% along a, 51% along b and 60% along c, a contrast of 23 points by the unrounded values.", "Between 0.5 and 5 eV, a small sphere of it in water absorbs with its most prominent peak at 2.64 eV, where its cross-section for each volume is 23 μm² per μm³ and ε is −1.4 + 7.3i for the polarisation that absorbs most. By 5 eV that cross-section has risen further, to 35. The sphere's plasmon needs ε₁ near −3.5 and a small ε₂.", "From 0.67 eV to 2.76 eV, ε₁ is negative for one polarisation and positive for another, and that is the widest of several such stretches. But to count as hyperbolic it has to be larger in size than ε₂ in both, and no such range is 0.05 eV wide. Within that stretch it comes nearest at 1.11 eV, where ε is 11 + 18i along a, −18 + 29i along b and −34 + 41i along c."]}, "run_times": {"this_property": ["r²SCAN single point with independent-particle optics (6 atoms, 1,215 k-points, 25 empty bands, k·p interpolation between the k-points): 5.2 min on 4 vCPUs (AMD EPYC)."]}}